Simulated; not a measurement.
{"film": "amorphous In–Ga–Zn oxide (In:Ga:Zn = 5:1:3)", "defect": "one H in an oxygen vacancy", "method": "Plane-wave PAW DFT in VASP 6.6.1, with the potentials In_d, Ga_d_GW, Zn, O and H, at 450 eV, in a periodic amorphous cell of about 72 metal atoms, made self-consistent at the one k-point (¼, ¼, ¼). Each run begins with a rough one in PBEsol, which in a charged cell gives a BRMIX warning, as it starts from neutral atoms. Every run is a single point at a structure that r²SCAN relaxed in our DFT code, in a cell that a learned potential had quenched. A defect's structure is a minimum from a search about one site. It needn't be the lowest there, nor its charge the stable one. The cell has one defect for about 100 O, and a uniform background cancels any charge. Its O are matched to the perfect film's by the least movement, which also names any vacant site, and a distance from the defect is from the nearest of that site and its H. r²SCAN and LAK are meta-GGAs, and HSE06 is a screened hybrid. A quadrupole coupling, as NMR sees it, is C_Q = eQV_zz/h, where V_zz is the largest principal value in size of the electric field gradient at the nucleus, with the atoms at rest and no spin. η is that tensor's asymmetry, from 0 to 1, and near 1 the sign of C_Q means little. Q is 2.85783 for ²H, −25.58 for ¹⁷O, 772 for ¹¹⁵In, 107 for ⁷¹Ga and 122 for ⁶⁷Zn, in mb (Pyykkö, Mol. Phys. 116, 1328, 2018), the last good to 8%. The cores are frozen, so their polarisation is left out. The atoms described are any H, any hydroxyl's O, the nearest metal to any H on metal and, where electrons are trapped, the nearby metal or pair of metals whose spheres gain most s electrons in r²SCAN. Beside an H, those must also match the metals that hold the electrons in our DFT code. If that leaves no O or no metal, the most changed one is added, which is that within 4 Å whose 1s level the defect moves most, up or down. In, Ga and Zn count as bonded to O within 2.65, 2.35 and 2.5 Å, and to H within 2.45, 2.2 and 2.25, and H to O within 1.3.", "film's_making": "The film is modelled by 6 cubic, periodic and stoichiometric cells of 168 atoms, with no surface and no hydrogen of their own. A learned potential cooled each from a melt, at 10 K/ps from 1,900 to 700 K, at no pressure. 2 more of this film's cells were dropped for beginning to crystallise. r²SCAN relaxed the cells to zero pressure, though a cube keeps a shear stress of about 1 GPa, and aged them: it put a vacancy (neutral, and +2) or a proton at each O, or a hydride beside each metal atom, relaxed, undid that and relaxed again, and kept any form that was over 0.04 eV lower with no O–O or metal–metal bond. A wider search can still find lower ones. A sputtered or ALD film isn't made so, and its structure may differ.", "known_errors": "Against PySCF's r²SCAN with all electrons in 11 small molecules, the gradients at In, Ga and Zn were on average 10 to 12% too small with the usual potentials, and 2 to 4% with semicore ones, which free the next s and p shells. With either they were about 4% too small at O, and 3% too large at H. In four cells of amorphous InGaZnO₄, semicore potentials raised In's by 10%, Ga's by 9% and Zn's by 4%. No value here is corrected for that. In five defects' cells with the usual potentials, a cutoff of 600 eV or four k-points moved an element's in r²SCAN by under 1% on average. No larger cell was tried, and no second code has repeated a film.", "lab_check": "Against seven measured couplings of Zn, Ga and O in crystalline oxides and hydroxides, r²SCAN's median miss was 20%, which misses our bar of 15%, LAK's 20% and HSE06's 18%. r²SCAN's were 20 to 26% too small at three Ga, 43% at the one Zn, and up to 17% too large at three O. With semicore potentials, which we tried afterwards, its median miss was 18%. We found none at In or H, or in a film.", "series": "Quadrupole couplings: single H atoms in oxygen vacancies in amorphous In–Ga–Zn oxide (In:Ga:Zn = 5:1:3)", "cell": {"name": "cell 5, site 89", "atoms_with_no_defect": "In40 Ga8 Zn24 O96", "side_Å": 12.97, "film's_density_g/cm³": 6.31}, "charge": "−1", "hydrogen_is": "H on metal", "metals_about_the_vacant_site_in_the_perfect_film": "In2Zn2", "atoms_within_4_Å_of_the_defect_or_described_below,_by_their_numbers_in_this_cell,_xyz_in_Å": "the vacant site: 0.01 0.09 0.49; H 167: 0.00 0.00 0.00; Zn 66: -0.08 1.63 -0.30; Zn 58: -1.02 -1.43 -0.24; In 5: -0.53 0.22 2.68; In 23: 1.94 -1.30 0.78; O 154: -1.85 -1.29 1.78; O 92: 0.33 -2.66 0.67; O 116: 0.02 1.63 -2.31; O 163: 1.47 -0.76 2.84; O 80: -0.60 -2.03 -2.12; O 129: 3.14 0.31 0.10; O 148: -1.72 2.68 -0.05; O 147: 1.53 2.76 -0.37; In 18: -0.40 -0.20 -3.27; O 150: 2.49 -1.98 -1.28; O 103: -2.96 -1.66 -0.71; Ga 40: 2.92 2.06 0.66; O 162: -2.42 1.44 2.78; Ga 44: -3.04 2.00 1.10; O 123: -2.38 0.36 -2.83; Zn 52: -2.07 2.30 -2.08; In 22: 0.81 2.78 2.95; Zn 65: 3.20 -0.35 -1.98; O 108: 2.75 1.92 2.47", "about_this_form": ["A wider search in r²SCAN has since found a lower form at this site and charge.", "In r²SCAN this form's highest filled level lies over the conduction edge or within 0.3 eV of it, so in a larger cell the band may take its electrons.", "Its H is bonded as at charge +1, and metals nearby trap the two further electrons. Except in Ga-rich films with no In, such forms nearly always lie over their site's form at +1 in HSE06, even with the Fermi level at the conduction edge."], "nuclei": [{"nucleus": "²H of atom 167", "is": "an H on metal", "neighbours_(and_how_many_O_each_metal_has)": "Zn at 1.66 Å (3 O), Zn at 1.77 Å (4 O); nearest O at 2.76 and 2.82 Å", "C_Q_MHz": {"r²SCAN": 0.06, "LAK": 0.061, "HSE06": 0.062}, "η": {"r²SCAN": 0.35, "LAK": 0.34, "HSE06": 0.35}}, {"nucleus": "¹⁷O of atom 108", "is": "the most changed O within 4 Å", "neighbours_(and_how_many_O_each_metal_has)": "Ga at 1.83 Å (4 O), In at 2.07 Å (6 O), In at 2.17 Å (4 O), In at 2.37 Å (6 O)", "from_the_defect_Å": 3.84, "in_the_perfect_film": "Ga at 1.82 Å (4 O), In at 2.07 Å (5 O), In at 2.19 Å (6 O)", "moved_from_there_Å": 0.88, "in_the_perfect_film_in_r²SCAN": {"C_Q_MHz": 2.77, "η": 0.24}, "C_Q_MHz": {"r²SCAN": 3.13, "LAK": 2.95, "HSE06": 3.22}, "η": {"r²SCAN": 0.92, "LAK": 0.94, "HSE06": 0.93}}, {"nucleus": "⁶⁷Zn of atom 66", "is": "the nearest metal to an H on metal", "neighbours": "O at 1.96, 1.97 and 2.01 Å; H at 1.66 Å; nearest metal Zn at 2.75 Å", "from_the_defect_Å": 1.66, "in_the_perfect_film": "O at 1.91, 1.96, 1.96 and 1.98 Å; nearest metal Zn at 2.73 Å", "moved_from_there_Å": 0.16, "in_the_perfect_film_in_r²SCAN": {"C_Q_MHz": 13.2, "η": 0.6}, "C_Q_MHz": {"r²SCAN": 9.2, "LAK": 9.4, "HSE06": 9.3}, "η": {"r²SCAN": 0.08, "LAK": 0.06, "HSE06": 0.05}}, {"nucleus": "¹¹⁵In of atom 5", "is": "a metal with a share of the trapped electrons", "neighbours": "O at 2.14, 2.19, 2.24 and 2.25 Å; nearest metal In at 2.91 Å", "from_the_defect_Å": 2.26, "in_the_perfect_film": "O at 2.14, 2.14, 2.15, 2.16 and 2.16 Å; nearest metal In at 3.06 Å", "moved_from_there_Å": 0.31, "s_electrons_gained_in_r²SCAN": 0.11, "in_the_perfect_film_in_r²SCAN": {"C_Q_MHz": 256, "η": 0.12}, "C_Q_MHz": {"r²SCAN": -202, "LAK": -220, "HSE06": -218}, "η": {"r²SCAN": 0.86, "LAK": 0.78, "HSE06": 0.83}}, {"nucleus": "¹¹⁵In of atom 22", "is": "a metal with a share of the trapped electrons", "neighbours": "O at 2.12, 2.15, 2.17 and 2.21 Å; nearest metal In at 2.91 Å", "from_the_defect_Å": 3.73, "in_the_perfect_film": "O at 2.07, 2.07, 2.10, 2.13 and 2.15 Å; nearest metal In at 3.18 Å", "moved_from_there_Å": 0.98, "s_electrons_gained_in_r²SCAN": 0.08, "in_the_perfect_film_in_r²SCAN": {"C_Q_MHz": 202, "η": 0.65}, "C_Q_MHz": {"r²SCAN": -104, "LAK": -97, "HSE06": -108}, "η": {"r²SCAN": 0.15, "LAK": 0.45, "HSE06": 0.25}}], "other_atoms_within_4_Å": {"columns": "the atom (and its neighbours), its distance from the defect in Å, C_Q in MHz in the perfect film in r²SCAN, the same here in r²SCAN, LAK and HSE06, and η here in r²SCAN", "rows": ["Zn 58 (4 O and 1 H, was 4 O) 1.77 17.4 21.6 21.8 21.4 0.15", "In 23 (5 O, was 6 O) 2.39 114 -170 -169 -180 0.93", "O 154 (In3Zn, was In4) 2.65 2.79 -3.18 -3.00 -3.38 0.58", "O 92 (In3Zn) 2.76 4.81 5.52 5.17 5.73 0.24", "O 116 (In2Zn2) 2.82 2.88 2.82 2.63 2.99 0.13", "O 163 (In4) 2.89 2.44 -3.11 -2.99 -3.28 0.65", "O 80 (In3Zn) 3.00 -1.93 -1.87 -1.80 -2.02 0.95", "O 129 (InGaZn2) 3.16 -2.71 -3.49 -3.33 -3.67 0.32", "O 148 (GaZn3) 3.16 2.88 3.40 3.27 3.50 0.52", "O 147 (InGaZn2) 3.17 -2.07 -2.29 -2.24 -2.36 0.89", "In 18 (5 O) 3.30 242 236 233 246 0.88", "O 150 (In2Zn2) 3.43 -1.22 1.42 1.32 1.51 0.76", "O 103 (In2Zn2) 3.47 2.82 2.44 2.37 -2.55 0.89", "Ga 40 (4 O) 3.52 -9.8 22.5 22.5 23.2 0.59", "O 162 (In2GaZn, was InGaZn) 3.60 3.52 -3.03 3.03 -3.22 0.99", "Ga 44 (4 O) 3.65 -9.2 -6.8 -6.6 -7.1 0.23", "O 123 (In2Zn2) 3.72 4.20 4.32 4.08 4.46 0.76", "Zn 52 (5 O) 3.73 -17.6 18.7 19.1 18.8 0.65", "Zn 65 (4 O) 3.78 -33.2 -34.3 -34.7 -35.7 0.50"]}, "run_times": ["r²SCAN ground state, with core levels and field gradients, in VASP, 2 runs (168 atoms): 768 to 848 s each on 16 vCPUs (AMD EPYC, Intel Xeon).", "LAK ground state, with core levels and field gradients, in VASP (168 atoms): 691 s on 16 vCPUs (Intel Xeon).", "HSE06 ground state, with core levels and field gradients, in VASP (168 atoms): 2,848 s on 16 vCPUs (AMD EPYC)."]}